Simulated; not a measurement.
{"formula": "Cs2GeVF6", "space_group": "Fm-3m", "property": "magnetic ground state among collinear orders", "method": {"name": "r²SCAN+U (U = 1 eV on V)", "program": "dft", "known_error": "On oxides and halides with a U in our tests, it told rightly whether a magnet has a net moment or is an antiferromagnet in 158 of 184, missed measured ordered moments by 0.3 μB on average, and gave an order to 10 of 11 that really have none. Its competing phases and elements may have used any of our builds. Put on one zero, their energies agreed within 0.13 meV per atom in nine of ten, but about one magnetic run in fifty ended in another state."}, "notes": ["The moments are spins alone, and a site's is that within a sphere whose radius is about 0.4 of its atom's shortest bond.", "In our tests on five chlorides and bromides, the gap in r²SCAN with a U was up to 1.5 eV too narrow. We have tested no fluoride, whose gap may be several eV too narrow."], "caution": "Some of these results are doubtful; see the notes after them.", "values": {"magnetic_order": "ferromagnetic", "kind_of_order_is_decided_in_this_method": false, "net_moment_μB_per_formula_unit": 3.0, "magnetisation_T": 0.21, "site_moments_μB": {"V": 2.3}, "list_of_orders": [{"order": "spins opposed in half of the V–V pairs at 6.21 Å", "energy_meV_per_magnetic_atom": -0.1}, {"order": "parallel spins", "energy_meV_per_magnetic_atom": 0}, {"order": "spins opposed in 2/3 of the V–V pairs at 6.21 Å", "energy_meV_per_magnetic_atom": 0.3}, {"order": "no moments", "energy_meV_per_magnetic_atom": 3701}]}, "structure": {"cell": {"a": 8.778}, "sites": [["Cs", "8c", 0.25, 0.25, 0.25], ["Ge", "4a", 0, 0, 0], ["V", "4b", 0.5, 0.5, 0.5], ["F", "24e", 0.2585, 0, 0]], "relaxed_in": "r²SCAN+U (U = 1 eV on V)", "starting_structure": "a calculated one from the Alexandria database"}, "ground_state": {"method": "r²SCAN+U", "program": "dft", "energy_above_hull_meV_per_atom": 190}, "notes_on_the_results": {"notes": ["By their coarse meshes of k-points, the list's energies can be several meV off.", "The lowest orders that were compared lie within 1 meV per magnetic atom of each other, so in this method the crystal would order only below about 10 K, if at all, unless other pairs of spins couple more strongly.", "The magnetic order is undecided, since the lowest states are too close to rank with confidence. One of them has opposed spins and no net moment, and the values are for another.", "No state is clearly lower than this one, of those found from four collinear starts. The list's distances and energies, per V, are from rougher runs with fewer k-points, on the structure relaxed from parallel spins. With the full k-points, and relaxed only where that promised a gain, the best other state lies 0.1 meV per V lower. That is so slight that parallel spins are shown by convention. The gap depends on the order: in r²SCAN+U and on the same k-points, another state, with opposed spins and no net moment, has a gap that is 0.12 eV wider. In the list, the state at +3701 is a metal."]}}